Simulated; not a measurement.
{"formula": "Ag3SbS4", "space_group": "Pmn2_1", "property": "electric field gradients and quadrupole couplings", "method": {"name": "r²SCAN", "program": "dft", "known_error": "In our tests on 74 crystals, 83 quadrupole couplings of various elements lay typically 10% from the measured ones, and within 25% four times in five, though small ones can be far off."}, "notes": ["The gradients are for atoms at rest. Vzz is the tensor's principal value of largest size. A coupling is the size of eQVzz/h, for the isotope's tabulated quadrupole moment Q (Stone, IAEA, INDC(NDS)-0833, 2021). A site's number counts its element's sites in the structure's order.", "Spin–orbit coupling is left out, which can move the gradients at and beside Sb. In our tests it moved some heavy elements' by next to nothing, and Bi's in Bi₂Se₃ by over half.", "The remaining notes are on the crystal's structure and ground state.", "r²SCAN puts Cu's and Ag's filled d levels too high, so such a compound's gap is typically 0.6 to 1.1 eV too narrow, and can close."], "caution": "Some of these results are doubtful; see the notes after them.", "structure": {"cell": {"a": 8.063, "b": 7.106, "c": 6.762}, "sites": [["Ag", "2a", 0, 0.1532, 0], ["Ag", "4b", 0.2424, 0.3209, 0.4792], ["Sb", "2a", 0, 0.8233, 0.4928], ["S", "2a", 0, 0.1339, 0.6206], ["S", "2a", 0, 0.8206, 0.1428], ["S", "4b", 0.2404, 0.6618, 0.6065]], "relaxed_in": "r²SCAN", "starting_structure": "a calculated one from the Open Quantum Materials Database"}, "values": {"sites": {"Ag1": {"Vzz_1e21_V_per_m2": 2.55, "asymmetry": 0.41}, "Ag2": {"Vzz_1e21_V_per_m2": 3.89, "asymmetry": 0.9}, "Sb": {"Vzz_1e21_V_per_m2": -0.63, "asymmetry": 0.92, "Vzz_axis": "at 26° to its shortest bond (to S)", "isotope": "121Sb", "quadrupole_coupling_size_MHz": 8.23, "highest_NQR_line_MHz": 2.21}, "S1": {"Vzz_1e21_V_per_m2": 17.5, "asymmetry": 0.16, "isotope": "33S", "quadrupole_coupling_size_MHz": 29.4, "highest_NQR_line_MHz": 14.8}, "S2": {"Vzz_1e21_V_per_m2": 18.4, "asymmetry": 0.04, "isotope": "33S", "quadrupole_coupling_size_MHz": 30.8, "highest_NQR_line_MHz": 15.4}, "S3": {"Vzz_1e21_V_per_m2": 16.6, "asymmetry": 0.07, "isotope": "33S", "quadrupole_coupling_size_MHz": 27.9, "highest_NQR_line_MHz": 14.0}}}, "ground_state": {"method": "r²SCAN", "program": "dft", "energy_above_hull_meV_per_atom": 9, "magnetic_order": "none"}, "notes_on_the_results": {"notes": ["By Löwdin's projections, Sb's p orbital along the axis of Vzz holds 0.82 electrons, and the two across it 0.82 each on average. These counts move charge from anions to cations, so they compare only between sites with like neighbours, and to about 0.03 electron. In our tests an imbalance of under 0.2 electron followed the gradient poorly.", "Where the asymmetry is near 1, Vzz's sign and axis say little."]}, "run_times": {"this_property": ["r²SCAN single point with electric field gradients (16 atoms, 96 k-points): 19 s on 4 vCPUs (AMD EPYC).", "r²SCAN single point (16 atoms, 96 k-points): 28 s on 4 vCPUs (AMD EPYC).", "Together these used 3.1 vCPU-minutes."]}}